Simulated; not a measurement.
{"material": "amorphous Si₀.₇In₀.₃O₁.₈₅ on monolayer MoS₂", "family": "amorphous insulators on monolayer channels", "design": {"channel": "MoS2", "host": "Si", "guest": "In", "share": 0.3, "nitrogen": 0}, "what": "one periodic stack of amorphous Si₀.₇In₀.₃O₁.₈₅ and monolayer MoS₂, with two interfaces", "formula": "In14Mo12H8O89S24Si32", "method": "A stack is periodic, with one perfect trigonal prismatic sheet of 12 formula units between the two faces of a film of the insulator. The film was melted and quenched alone by the learned potential PET-MAD, with every mass set to 25 u, and four hydrogens on each face, which extra anions balance (two H₂O in an oxide). Restraints kept it within 21 Å, the anions apart, and each hydrogen on an anion near its face. That potential, with D3's dispersion, laid the sheet on the film and set the stack's height. Then r²SCAN+rVV10 relaxed its atoms for up to about eight steps at Γ, and r²SCAN at one other k-point lined up the sheet and the film's middle by the potentials at their atoms. The insulator's edges are medians over 6 cells of the glass alone, which PET-MAD quenched and r²SCAN relaxed. They are from PBE0 with 1/ε∞ of exact exchange, in one snapshot of PET-MAD's zero-point and 300 K vibrations. The sheet is cut from the 2H crystal, as r²SCAN+rVV10 relaxes that. Its edges are the free sheet's in HSE06, each moved as spin–orbit coupling moves r²SCAN's. The code is our DFT code, but for the crystal, the spin–orbit shifts and the glass's ε∞, which are VASP's.", "check_against_measurements": {"summary": "This method failed its check, against 20 barriers for holes by photoemission on MoS₂ and WS₂ of one or more layers. A change of insulator was 1.31 eV off (root mean square), where 0.5 was allowed and predicting no change gives 1.28. The values were 1.0 eV off, and the worst, one each of TiO₂ and ZnO, 2.5 eV. Three changes of channel on silica were 0.95 eV off, against 0.57. Six conduction edges by internal photoemission were from 0.4 eV too low to 1.4 eV too high. These figures are from before hydrogen was tethered to the anions in the melt. The channel's gap, which the barrier for electrons subtracts, is unchecked, as are the density, the permittivity and the bonds.", "properties": {}}, "caveats": ["The barriers rest on the dipoles of the film's faces, which the potential and the assumed amount of hydrogen set, and the standard errors leave that out. The potential feels no long-range field, and nothing keeps a film unpolarised. So a stack's barriers are for the film's middle, between faces whose own can differ by 2 eV. An insulator that is grown on a sheet may meet it quite differently, and its screening of the sheet's gap isn't included.", "A stack has a gap if r²SCAN gives it over 0.3 eV at its one k-point. The others are averaged in, and the mean is unsound if they are the majority.", "By our own rule, a cell is partly crystallised if its cations' strongest Bragg peak is over half a perfect crystal's. Glassy ones have 0.15 to 0.4 of it, and some lie between.", "The hybrid's gaps of these glasses can miss those of real films by about 2 eV either way. Silica's is 9.9 eV against a measured 8.9 (Afanas'ev and Stesmans, 2000).", "The quick quench leaves defects in some films, such as molecules of water, or silicon with under four anions."], "against_photoemission": "This very pair wasn't compared. In the check's SiO₂ on monolayer MoS₂, the insulator's conduction edge over the channel's valence edge is 1.41 eV above one group's measured value. In the check's SiO₂ on multilayer MoS₂, the insulator's conduction edge over the channel's valence edge is 0.97 eV above one group's measured value. This design may miss by another amount.", "this_stack": {"electron_barrier_ev": 2.003, "hole_barrier_ev": 2.286, "r2scan_gap_at_one_k_point_ev": 0.692}, "mean_of_all_stacks": {"electron_barrier_ev": 0.932, "hole_barrier_ev": 3.357, "percent_with_a_gap": 100.0}, "partly_crystallised": false, "strongest_bragg_peak_of_the_cations": 0.178, "closest_pair_across_without_hydrogen": {"atoms": "S–In", "angstrom": 2.64}, "hydrogens_on_no_anion": 0, "oxygens_with_two_or_more_hydrogens": 0, "silicons_with_under_four_anions": 0, "quench_ps": 14.7, "structure_from_learned_potential": {"lattice_angstrom": [[11.0, 0.0, 0.0], [-5.5, 9.526, 0.0], [0.0, 0.0, 27.029]], "sites_fractional": [["Mo", 0.1543, 0.66, 0.0624], ["S", 0.8227, 0.3274, 0.0048], ["S", 0.8216, 0.3226, 0.1213], ["Mo", 0.322, 0.9934, 0.0614], ["S", 0.9873, 0.6585, 0.0046], ["S", 0.9881, 0.6614, 0.1197], ["Mo", 0.1568, 0.1614, 0.0617], ["S", 0.821, 0.828, 0.004], ["S", 0.8228, 0.8251, 0.1185], ["Mo", 0.3223, 0.4943, 0.0622], ["S", 0.9867, 0.1604, 0.0053], ["S", 0.9886, 0.1604, 0.1195], ["Mo", 0.4877, 0.8275, 0.0627], ["S", 0.1552, 0.4939, 0.0048], ["S", 0.1563, 0.4946, 0.1198], ["Mo", 0.4893, 0.3272, 0.0619], ["S", 0.1554, 0.9947, 0.004], ["S", 0.1561, 0.9942, 0.1187], ["Mo", 0.6548, 0.6601, 0.0617], ["S", 0.3226, 0.3282, 0.0044], ["S", 0.3231, 0.3277, 0.1195], ["Mo", 0.8209, 0.9933, 0.0624], ["S", 0.488, 0.6625, 0.0053], ["S", 0.4892, 0.6609, 0.1199], ["Mo", 0.6553, 0.1603, 0.0622], ["S", 0.3214, 0.8257, 0.0048], ["S", 0.3207, 0.8281, 0.1199], ["Mo", 0.8221, 0.4935, 0.0627], ["S", 0.4896, 0.1603, 0.0041], ["S", 0.4875, 0.1597, 0.1191], ["Mo", 0.9889, 0.8267, 0.0613], ["S", 0.6571, 0.4942, 0.0046], ["S", 0.655, 0.4941, 0.1195], ["Mo", 0.9887, 0.3275, 0.0626], ["S", 0.656, 0.9939, 0.0055], ["S", 0.6546, 0.9963, 0.12], ["O", 0.2816, 0.3746, 0.269], ["O", 0.5688, 0.5212, 0.4143], ["O", 0.1497, 0.0029, 0.7351], ["Si", 0.4352, 0.4392, 0.7037], ["O", 0.9027, 0.0955, 0.3715], ["O", 0.0886, 0.1185, 0.6055], ["O", 0.7992, 0.0363, 0.9159], ["In", 0.58, 0.2066, 0.5516], ["Si", 0.7403, 0.244, 0.2991], ["Si", 0.9767, 0.6174, 0.7966], ["O", 0.2978, 0.0336, 0.6567], ["Si", 0.8196, 0.7861, 0.4813], ["O", 0.4856, 0.2519, 0.2286], ["O", 0.1869, 0.6362, 0.2297], ["O", 0.303, 0.3455, 0.5927], ["O", 0.9071, 0.3104, 0.759], ["O", 0.997, 0.7595, 0.8253], ["O", 0.3508, 0.4544, 0.36], ["O", 0.4332, 0.938, 0.8193], ["O", 0.0667, 0.3328, 0.3233], ["In", 0.1403, 0.4379, 0.4801], ["Si", 0.2724, 0.9064, 0.4369], ["Si", 0.4398, 0.1709, 0.2822], ["O", 0.2655, 0.0481, 0.4423], ["O", 0.5852, 0.8167, 0.8388], ["O", 0.6349, 0.2311, 0.4242], ["In", 0.1434, 0.2676, 0.6694], ["Si", 0.991, 0.9592, 0.7161], ["O", 0.3836, 0.2501, 0.3186], ["O", 0.5036, 0.4918, 0.6499], ["Si", 0.1145, 0.2714, 0.2752], ["Si", 0.9246, 0.0908, 0.8783], ["O", 0.7683, 0.2011, 0.6753], ["Si", 0.4585, 0.8409, 0.8577], ["O", 0.4369, 0.5516, 0.8205], ["O", 0.4816, 0.2669, 0.4932], ["In", 0.9743, 0.6902, 0.6484], ["In", 0.311, 0.8176, 0.276], ["O", 0.8306, 0.8341, 0.29], ["O", 0.2592, 0.4428, 0.8966], ["O", 0.0559, 0.1054, 0.2801], ["O", 0.4311, 0.9513, 0.4196], ["O", 0.6499, 0.0789, 0.7593], ["O", 0.3096, 0.3033, 0.4389], ["Si", 0.954, 0.2632, 0.3714], ["In", 0.7047, 0.6614, 0.3487], ["O", 0.7521, 0.3801, 0.513], ["O", 0.6937, 0.77, 0.5958], ["In", 0.2561, 0.6544, 0.7174], ["O", 0.4321, 0.8382, 0.7298], ["O", 0.0867, 0.1673, 0.9039], ["O", 0.989, 0.1017, 0.7072], ["O", 0.8276, 0.2853, 0.3502], ["O", 0.9515, 0.867, 0.6644], ["O", 0.442, 0.6884, 0.5513], ["O", 0.2004, 0.7485, 0.657], ["Si", 0.5853, 0.0765, 0.4417], ["O", 0.5154, 0.2895, 0.6029], ["O", 0.033, 0.5233, 0.5186], ["In", 0.666, 0.4247, 0.4537], ["O", 0.5641, 0.6174, 0.9057], ["O", 0.7852, 0.9613, 0.2118], ["O", 0.413, 0.0754, 0.7445], ["O", 0.673, 0.3171, 0.7352], ["O", 0.561, 0.5248, 0.2981], ["O", 0.225, 0.1446, 0.5226], ["O", 0.8859, 0.8571, 0.7581], ["O", 0.88, 0.6449, 0.3619], ["O", 0.044, 0.8924, 0.231], ["Si", 0.4026, 0.4067, 0.3115], ["O", 0.328, 0.009, 0.2707], ["O", 0.6732, 0.8383, 0.3605], ["Si", 0.8674, 0.2309, 0.6274], ["O", 0.7485, 0.1159, 0.2711], ["O", 0.9396, 0.2255, 0.8456], ["O", 0.1627, 0.4428, 0.8048], ["O", 0.0899, 0.6498, 0.7528], ["O", 0.8419, 0.6512, 0.4708], ["O", 0.042, 0.3149, 0.2308], ["O", 0.821, 0.3164, 0.5876], ["In", 0.8466, 0.1714, 0.2002], ["O", 0.3074, 0.4784, 0.7081], ["Si", 0.2652, 0.8981, 0.6237], ["Si", 0.4735, 0.4084, 0.5981], ["O", 0.016, 0.3469, 0.4201], ["O", 0.7936, 0.5413, 0.6775], ["Si", 0.7525, 0.2271, 0.7325], ["O", 0.8217, 0.0854, 0.6008], ["Si", 0.4803, 0.9781, 0.7619], ["In", 0.6778, 0.8969, 0.2818], ["Si", 0.3037, 0.0936, 0.7113], ["Si", 0.8851, 0.4511, 0.5502], ["O", 0.5086, 0.9172, 0.9111], ["Si", 0.3949, 0.4642, 0.418], ["Si", 0.2892, 0.5276, 0.8446], ["O", 0.1122, 0.6842, 0.3153], ["O", 0.932, 0.9657, 0.8464], ["O", 0.5786, 0.1885, 0.3102], ["Si", 0.1718, 0.2232, 0.5602], ["Si", 0.588, 0.6849, 0.5523], ["O", 0.0285, 0.3464, 0.6408], ["In", 0.422, 0.849, 0.5313], ["O", 0.9027, 0.5904, 0.5781], ["Si", 0.5835, 0.67, 0.8479], ["O", 0.8214, 0.3774, 0.2615], ["Si", 0.7168, 0.4803, 0.7292], ["O", 0.5489, 0.5197, 0.5535], ["O", 0.7336, 0.6976, 0.8309], ["O", 0.4723, 0.7875, 0.2701], ["O", 0.333, 0.2596, 0.7041], ["O", 0.092, 0.2867, 0.5304], ["O", 0.8218, 0.5608, 0.7739], ["Si", 0.322, 0.1915, 0.4739], ["In", 0.0358, 0.7434, 0.5239], ["O", 0.8476, 0.8846, 0.4321], ["Si", 0.89, 0.8224, 0.8162], ["In", 0.0302, 0.4917, 0.2759], ["Si", 0.7774, 0.9587, 0.4001], ["Si", 0.9892, 0.3624, 0.8117], ["O", 0.1467, 0.7971, 0.4015], ["Si", 0.0438, 0.754, 0.3534], ["O", 0.9674, 0.4909, 0.8323], ["Si", 0.9987, 0.935, 0.283], ["O", 0.125, 0.8489, 0.5904], ["O", 0.6919, 0.0176, 0.4302], ["O", 0.241, 0.8226, 0.4903], ["O", 0.4059, 0.9535, 0.5906], ["O", 0.936, 0.8705, 0.5246], ["In", 0.8874, 0.9415, 0.5993], ["O", 0.3161, 0.6842, 0.8589], ["O", 0.6625, 0.7437, 0.498], ["O", 0.5691, 0.4845, 0.7389], ["O", 0.561, 0.0505, 0.503], ["O", 0.3393, 0.5499, 0.4497], ["O", 0.0706, 0.9016, 0.3296], ["H", 0.2446, 0.6027, 0.2148], ["H", 0.1442, 0.9474, 0.2256], ["H", 0.8179, 0.9091, 0.1926], ["H", 0.5506, 0.3513, 0.2303], ["H", 0.4683, 0.5465, 0.9133], ["H", 0.6135, 0.9644, 0.9123], ["H", 0.1969, 0.3398, 0.8978], ["H", 0.1295, 0.1101, 0.9004]]}, "structure_after_r2scan": {"lattice_angstrom": [[11.0, 0.0, 0.0], [-5.5, 9.526, 0.0], [0.0, 0.0, 27.029]], "sites_fractional": [["Mo", 0.1376, 0.621, 0.0633], ["S", 0.8055, 0.2886, 0.0062], ["S", 0.8047, 0.2815, 0.1225], ["Mo", 0.3057, 0.9543, 0.0621], ["S", 0.9694, 0.6196, 0.0059], ["S", 0.9733, 0.6232, 0.1217], ["Mo", 0.1398, 0.1222, 0.0632], ["S", 0.8039, 0.7878, 0.0055], ["S", 0.8058, 0.7878, 0.1213], ["Mo", 0.3045, 0.4535, 0.0637], ["S", 0.9699, 0.1199, 0.0056], ["S", 0.9729, 0.1224, 0.1207], ["Mo", 0.4702, 0.787, 0.0632], ["S", 0.1381, 0.4538, 0.0054], ["S", 0.139, 0.4557, 0.1209], ["Mo", 0.4725, 0.2877, 0.0636], ["S", 0.1376, 0.9547, 0.0049], ["S", 0.1409, 0.9553, 0.1199], ["Mo", 0.6382, 0.6211, 0.0641], ["S", 0.306, 0.2881, 0.0054], ["S", 0.3059, 0.2874, 0.1214], ["Mo", 0.8046, 0.9544, 0.0638], ["S", 0.4708, 0.62, 0.0067], ["S", 0.4705, 0.6209, 0.1216], ["Mo", 0.6375, 0.1193, 0.0631], ["S", 0.3043, 0.7862, 0.0046], ["S", 0.3044, 0.7886, 0.1207], ["Mo", 0.8055, 0.4552, 0.0649], ["S", 0.4732, 0.1218, 0.0047], ["S", 0.4705, 0.1189, 0.1205], ["Mo", 0.9717, 0.788, 0.0634], ["S", 0.6404, 0.4555, 0.0063], ["S", 0.6373, 0.4542, 0.1219], ["Mo", 0.9726, 0.2876, 0.0633], ["S", 0.6394, 0.9531, 0.0058], ["S", 0.6352, 0.9534, 0.1205], ["O", 0.2896, 0.3821, 0.2691], ["O", 0.5735, 0.5298, 0.4145], ["O", 0.1519, 0.0166, 0.7343], ["Si", 0.4363, 0.4495, 0.7017], ["O", 0.907, 0.1055, 0.3708], ["O", 0.0978, 0.1311, 0.6055], ["O", 0.8041, 0.0509, 0.915], ["In", 0.5859, 0.2155, 0.5524], ["Si", 0.7472, 0.2495, 0.2994], ["Si", 0.9746, 0.6286, 0.7949], ["O", 0.3037, 0.0399, 0.6572], ["Si", 0.8255, 0.7976, 0.4814], ["O", 0.4883, 0.258, 0.2287], ["O", 0.1928, 0.6409, 0.2291], ["O", 0.3109, 0.3596, 0.5872], ["O", 0.9086, 0.3216, 0.7583], ["O", 0.9983, 0.7715, 0.8238], ["O", 0.3561, 0.4639, 0.3601], ["O", 0.4373, 0.9583, 0.8209], ["O", 0.0736, 0.3402, 0.3222], ["In", 0.1471, 0.4482, 0.481], ["Si", 0.2786, 0.9145, 0.4366], ["Si", 0.4462, 0.1799, 0.2828], ["O", 0.2705, 0.0559, 0.4408], ["O", 0.5876, 0.8341, 0.8376], ["O", 0.6429, 0.2418, 0.424], ["In", 0.1445, 0.2762, 0.6694], ["Si", 0.9927, 0.9691, 0.7152], ["O", 0.3912, 0.2595, 0.3196], ["O", 0.5035, 0.5025, 0.6477], ["Si", 0.1228, 0.2768, 0.2749], ["Si", 0.9304, 0.1061, 0.8776], ["O", 0.771, 0.2085, 0.6747], ["Si", 0.4607, 0.8567, 0.8576], ["O", 0.4411, 0.5678, 0.8203], ["O", 0.4851, 0.2725, 0.493], ["In", 0.9815, 0.699, 0.6505], ["In", 0.3117, 0.8226, 0.2765], ["O", 0.8363, 0.8402, 0.2908], ["O", 0.2589, 0.4584, 0.8951], ["O", 0.064, 0.1112, 0.281], ["O", 0.4381, 0.9608, 0.4197], ["O", 0.6504, 0.0897, 0.7588], ["O", 0.3151, 0.3121, 0.4387], ["Si", 0.9624, 0.2739, 0.371], ["In", 0.7116, 0.6696, 0.3506], ["O", 0.756, 0.3922, 0.5138], ["O", 0.6985, 0.784, 0.5947], ["In", 0.2558, 0.662, 0.7183], ["O", 0.4266, 0.8485, 0.7326], ["O", 0.0914, 0.1811, 0.9042], ["O", 0.9862, 0.1091, 0.7053], ["O", 0.8393, 0.3021, 0.3495], ["O", 0.9574, 0.8762, 0.6639], ["O", 0.4453, 0.6954, 0.5501], ["O", 0.2056, 0.7554, 0.656], ["Si", 0.5919, 0.0868, 0.442], ["O", 0.5196, 0.3006, 0.6022], ["O", 0.037, 0.5315, 0.5187], ["In", 0.6702, 0.4337, 0.4544], ["O", 0.5678, 0.64, 0.9057], ["O", 0.7853, 0.9665, 0.2124], ["O", 0.4148, 0.0908, 0.7458], ["O", 0.675, 0.3273, 0.733], ["O", 0.5684, 0.5347, 0.299], ["O", 0.2255, 0.1494, 0.5211], ["O", 0.8873, 0.8672, 0.7572], ["O", 0.8852, 0.65, 0.3626], ["O", 0.0472, 0.8973, 0.2315], ["Si", 0.4099, 0.416, 0.3121], ["O", 0.3359, 0.0171, 0.2721], ["O", 0.6788, 0.8461, 0.3612], ["Si", 0.8714, 0.2399, 0.6272], ["O", 0.7524, 0.1162, 0.2749], ["O", 0.9482, 0.2421, 0.8448], ["O", 0.1672, 0.4611, 0.8024], ["O", 0.0822, 0.6583, 0.749], ["O", 0.8465, 0.662, 0.4707], ["O", 0.0495, 0.3161, 0.2298], ["O", 0.8235, 0.324, 0.5872], ["In", 0.8496, 0.1779, 0.204], ["O", 0.3089, 0.4883, 0.7072], ["Si", 0.2711, 0.9061, 0.6235], ["Si", 0.479, 0.4202, 0.596], ["O", 0.0282, 0.3585, 0.4193], ["O", 0.7946, 0.555, 0.6771], ["Si", 0.754, 0.2369, 0.7316], ["O", 0.83, 0.0965, 0.5999], ["Si", 0.4806, 0.9922, 0.7629], ["In", 0.6791, 0.8967, 0.2826], ["Si", 0.3064, 0.1045, 0.7106], ["Si", 0.8902, 0.461, 0.5508], ["O", 0.5077, 0.9274, 0.9119], ["Si", 0.3997, 0.4732, 0.4181], ["Si", 0.2924, 0.5437, 0.8433], ["O", 0.1141, 0.6877, 0.3146], ["O", 0.9387, 0.9824, 0.8449], ["O", 0.5878, 0.2028, 0.3101], ["Si", 0.1763, 0.2318, 0.5587], ["Si", 0.5941, 0.6965, 0.5514], ["O", 0.0321, 0.3575, 0.6406], ["In", 0.4277, 0.8584, 0.5309], ["O", 0.9106, 0.6002, 0.5793], ["Si", 0.587, 0.6882, 0.8476], ["O", 0.8298, 0.372, 0.2573], ["Si", 0.7166, 0.4901, 0.7283], ["O", 0.5607, 0.533, 0.5521], ["O", 0.7372, 0.7143, 0.8313], ["O", 0.4735, 0.7936, 0.271], ["O", 0.3345, 0.2694, 0.7011], ["O", 0.0912, 0.2902, 0.5289], ["O", 0.8174, 0.5686, 0.7743], ["Si", 0.3256, 0.1981, 0.4734], ["In", 0.0404, 0.7532, 0.5248], ["O", 0.8553, 0.8956, 0.4317], ["Si", 0.893, 0.8369, 0.8155], ["In", 0.0368, 0.4952, 0.275], ["Si", 0.7835, 0.9687, 0.4002], ["Si", 0.9929, 0.3768, 0.8103], ["O", 0.1551, 0.803, 0.4008], ["Si", 0.0489, 0.7585, 0.3538], ["O", 0.9704, 0.5049, 0.8309], ["Si", 0.0043, 0.9407, 0.2838], ["O", 0.1322, 0.8603, 0.59], ["O", 0.6985, 0.028, 0.4301], ["O", 0.2469, 0.8325, 0.4903], ["O", 0.4129, 0.9618, 0.5907], ["O", 0.941, 0.8808, 0.5248], ["In", 0.8946, 0.952, 0.5997], ["O", 0.3182, 0.7, 0.857], ["O", 0.6682, 0.7572, 0.4971], ["O", 0.5684, 0.493, 0.7374], ["O", 0.5678, 0.0602, 0.5031], ["O", 0.3448, 0.5598, 0.4497], ["O", 0.0762, 0.9064, 0.3301], ["H", 0.2538, 0.6108, 0.2146], ["H", 0.1459, 0.9552, 0.2239], ["H", 0.8183, 0.9145, 0.1931], ["H", 0.5508, 0.3583, 0.2294], ["H", 0.4731, 0.5672, 0.9134], ["H", 0.6122, 0.976, 0.9135], ["H", 0.1982, 0.3553, 0.8968], ["H", 0.1388, 0.1299, 0.8967]]}, "definitions": "The barrier for holes is the channel's valence edge less the insulator's, and that for electrons is the insulator's conduction edge less the channel's. By our own rule, the glass's valence edge passes over one filled level for every 20 anions, which in oxides usually puts it 0.2 to 0.7 eV under the highest, and with nitrogen can put it further. Its conduction edge passes over up to as many empty levels that are spread over fewer than ten atoms.", "run_times": ["r²SCAN and HSE06 on the channel in our DFT code, 2 runs (3 to 12 atoms): 8 to 30 s each on 16 vCPUs (AMD EPYC, Intel Xeon).", "melt, quench and vibrations of the glass with PET-MAD, 6 runs (114 atoms): 982 to 2,433 s each on 4 vCPUs (AMD EPYC, Intel Xeon).", "r²SCAN relaxation of the glass in our DFT code, 6 runs (114 atoms): 169 to 871 s each on 16 vCPUs (AMD EPYC).", "levels of the glass in our DFT code, once with HSE06 and twice with dielectric-dependent PBE0, 6 runs (114 atoms): 224 to 429 s each on 16 vCPUs (AMD EPYC, Intel Xeon).", "melt and quench of the film with PET-MAD, 16 runs (143 atoms): 878 to 2,647 s each on 4 vCPUs (AMD EPYC, Intel Xeon).", "relaxation of the sheet on the film with PET-MAD and D3, 16 runs (179 atoms): 324 to 629 s each on 4 vCPUs (AMD EPYC).", "r²SCAN+rVV10 relaxation of the stack in our DFT code, 16 runs (179 atoms): 56 to 141 s each on 16 vCPUs (AMD EPYC, Intel Xeon)."]}